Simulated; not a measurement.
{"formula": "La8CoNi2Ru", "space_group": "P2/m", "property": "electric field gradients and quadrupole couplings", "method": {"name": "r²SCAN", "program": "our DFT code", "known_error": "In our tests on 74 crystals, 83 quadrupole couplings of various elements lay typically 10% from the measured ones, and within 25% four times in five, though small ones can be far off."}, "notes": ["The gradients are for atoms at rest. Vzz is the tensor's principal value of largest size. A coupling is the size of eQVzz/h, for the isotope's tabulated quadrupole moment Q (Stone, IAEA, INDC(NDS)-0833, 2021). A site's number counts its element's sites in the structure's order.", "The gradient at Ni is less sure than the known error says. In our repeats of gradients over 0.3 × 10²¹ V/m² that passed our other checks, our DFT code's and VASP's sizes differed by over a quarter at 17 of 48 sites of Ni and 12 of 44 of Ir, against 4% of all others.", "The remaining notes are on the crystal's structure and ground state.", "r²SCAN puts the magnetic metals Cr, Fe and Co too low in energy beside many of their compounds, so one that has been made can seem unstable, most of all where that element is among its competing phases."], "caution": "Some of these results are doubtful; see the notes after them.", "values": {"sites": {"La1": {"Vzz_1e21_V_per_m2": 5.1, "asymmetry": 0.78, "isotope": "139La", "quadrupole_coupling_size_MHz": 25.4, "highest_NQR_line_MHz": 5.09}, "La2": {"Vzz_1e21_V_per_m2": -5.88, "asymmetry": 0.39, "isotope": "139La", "quadrupole_coupling_size_MHz": 29.3, "highest_NQR_line_MHz": 6.18}, "La3": {"Vzz_1e21_V_per_m2": 5.22, "asymmetry": 0.86, "isotope": "139La", "quadrupole_coupling_size_MHz": 26.0, "highest_NQR_line_MHz": 5.12}, "Co": {"Vzz_1e21_V_per_m2": 4.83, "asymmetry": 0.87, "Vzz_axis": "along b", "isotope": "59Co", "quadrupole_coupling_size_MHz": 49.1, "highest_NQR_line_MHz": 9.66}, "Ni": {"Vzz_1e21_V_per_m2": -7.85, "asymmetry": 0.53, "isotope": "61Ni", "quadrupole_coupling_size_MHz": 30.8, "highest_NQR_line_MHz": 16.1}, "Ru": {"Vzz_1e21_V_per_m2": 7.7, "asymmetry": 0.7, "isotope": "101Ru", "quadrupole_coupling_size_MHz": 85.6, "highest_NQR_line_MHz": 23.8}}}, "structure": {"cell": {"a": 6.439, "b": 8.438, "c": 6.804, "beta": 92.66}, "sites": [["La", "2m", 0.3709, 0, 0.2607], ["La", "2n", 0.3737, 0.5, 0.2603], ["La", "4o", 0.1365, 0.2439, 0.7785], ["Co", "1a", 0, 0, 0], ["Ni", "2l", 0.5, 0.2495, 0.5], ["Ru", "1b", 0, 0.5, 0]], "relaxed_in": "r²SCAN", "starting_structure": "a calculated one from the Alexandria database"}, "ground_state": {"method": "r²SCAN", "program": "our DFT code", "energy_above_hull_meV_per_atom": 69, "magnetic_order": "none"}, "notes_on_the_results": {"notes": ["By Löwdin's projections, Co's d orbitals hold 7.99 electrons, and dxy + dx²−y² − (dxz + dyz)/2 − dz² is −0.02, with z along the axis of Vzz. These counts move charge from anions to cations, so they compare only between sites with like neighbours, and to about 0.03 electron. A positive imbalance makes Vzz more positive, but uneven p orbitals, which aren't counted, often outweigh it.", "At La1, La2, La3, Ni and Ru, a coarser mesh of k-points may change the gradient by up to a quarter, or by 0.04 × 10²¹ V/m² where it is small.", "Where the asymmetry is near 1, Vzz's sign and axis say little."]}, "run_times": {"this_property": ["Our DFT code, r²SCAN single point with electric field gradients, 2 runs (12 atoms): 26 s (240 k-points) and 51 s (500 k-points) on 16 vCPUs (AMD EPYC).", "Our DFT code, r²SCAN single point (12 atoms, 240 k-points): 36 s on 16 vCPUs (AMD EPYC).", "Together these used 30 vCPU-minutes."]}}